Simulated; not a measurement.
{"formula": "MgTiCoPt", "space_group": "F-43m", "property": "optical response and colour of a metal", "method": {"name": "r²SCAN", "program": "dft", "known_error": "In our tests on 21 metals, its reflectance near 633 nm missed the measured one by 4 percentage points in the median, but by 19 to 28 in copper, TiN and AuAl₂, and in an earlier test by 38 in VN."}, "notes": ["The spectrum is that of independent particles, without local fields or spin–orbit coupling. The free electrons' damping isn't calculated, but taken as 0.1 eV. The transitions between bands are smeared by 0.1 eV, and their lifetimes, which would smooth peaks and dips, are left out.", "A reflectance is a flat surface's at normal incidence, and the colour is that of its mirror reflection in daylight. They and ε are means over polarisations. The film is free-standing and has that mean ε, and the sunlight is AM1.5G. The sphere is far smaller than the wavelength, and a value for a range is a mean over photon energy.", "These are the figures of the magnetic order that is given, and can change much with that order. The plasma energy and colour can be far off if the moments are false. Its magnetic order, with its orbitals, has less symmetry than the structure, and so adds to any difference between polarisations. Domains, or warmth, would average that part out.", "The lowest plasmon is taken as the first energy at which ε₁ rises through zero with an ε₂ under 2, or under 5 if that zero is sharp. The strongest peak of energy loss can lie far higher. Over 8 eV ε₁ often grazes zero, so the plasmon can be many eV wide, and another zero could have counted. Its energy hasn't been tested against measurement.", "The remaining notes are on the crystal's structure and ground state.", "r²SCAN puts the magnetic metals Cr, Fe and Co too low in energy beside many of their compounds, so one that has been made can seem unstable, most of all where that element is among its competing phases.", "r²SCAN can give a metal moments that are too large, or that the real one lacks, and can choose the wrong order."], "structure": {"cell": {"a": 6.153}, "sites": [["Mg", "4a", 0, 0, 0], ["Ti", "4b", 0.5, 0.5, 0.5], ["Co", "4c", 0.25, 0.25, 0.25], ["Pt", "4d", 0.75, 0.75, 0.75]], "relaxed_in": "r²SCAN", "starting_structure": "a calculated one from the Alexandria database"}, "values": {"unscreened_plasma_energy_of_free_electrons_eV": 3.5, "lowest_plasmon_eV": 14.19, "interband_onset_eV": null, "reflectance_percent": {"450 nm": 57, "550 nm": 58, "633 nm": 54, "650 nm": 54}, "permittivity_at_633_nm": {"ε1": 11, "ε2": 27}, "interband_ε2": {"0.5 eV": 57, "0.75 eV": 19, "1 eV": 13, "1.25 eV": 18, "1.5 eV": 23, "2 eV": 27, "3 eV": 16, "5 eV": 7.4}, "colour_CIELAB": {"L*": 80, "a*": -2, "b*": 0, "C*": 2}, "sunlight_absorbed_by_an_opaque_piece_percent": 46, "daylight_through_a_10_nm_film_percent": 16, "width_of_hyperbolic_range_eV": null, "absorption_of_a_small_sphere_in_water_um2_per_um3": {"400 to 700 nm": 11, "700 to 1350 nm": 4.1}, "mean_interband_ε2_from_800_to_2500_nm": 22}, "ground_state": {"method": "r²SCAN", "program": "dft", "energy_above_hull_meV_per_atom": 37, "magnetic_order": "antiferromagnetic"}, "notes_on_the_results": {"notes": ["The mean ε₁ first rises through zero at 0.88 eV, but with an ε₂ of 15 that is too damped to count as a plasmon. The lowest zero that is sharp, or has little loss, is the plasmon at 14.19 eV.", "Up to 8 eV, the mean ε₂ of the transitions between bands has local peaks of 62 at 0.4 eV, 29 at 2.2 eV and 8.8 at 5.8 eV. It is already over 1 at 0.3 eV, the lowest energy that is looked at, so no onset is given. A clear window, in which it stays under 1 just above the plasmon, is looked for only where the plasmon lies under 5 eV.", "Between 0.5 and 5 eV, a small sphere of it in water absorbs with its most prominent peak at 0.88 eV, where its cross-section for each volume is 6.0 μm² per μm³ and ε is 0.96 + 13i for the polarisation that absorbs most. By 5 eV that cross-section has risen further, to 63. The sphere's plasmon needs ε₁ near −3.5 and a small ε₂.", "From 2.34 eV to 2.59 eV, ε₁ is negative for one polarisation and positive for another. But to count as hyperbolic it has to be larger in size than ε₂ in both, and no such range is 0.05 eV wide. Within that stretch it comes nearest at 2.48 eV, where ε is −3.6 + 25i along c and 1.1 + 22i along b.", "The order of its spins splits polarisations that the structure makes alike, so its contrast between polarisations and any hyperbolic range may owe something to that order, and aren't given as values."]}, "run_times": {"this_property": ["r²SCAN single point with independent-particle optics (8 atoms, 2,048 k-points, 125 bands, k·p interpolation between the k-points, spin-polarised): 1.9 min on 16 vCPUs (AMD EPYC)."]}}